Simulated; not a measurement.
{"material": "amorphous Sb₄₆Se₅₄", "family": "infrared chalcogenide glasses", "design": {"base": "Se", "second": "Sb", "second_percent": 46, "third": null, "third_percent": 0, "fourth": null, "fourth_percent": 0}, "nominal_atomic_percent": {"Sb": 46.0, "Se": 54.0}, "method": "One cell of this glass, which learned potentials quenched from the melt and DFT then relaxed. One cell's values scatter about the glass's. The melts were cooled under a load, which was chosen to bring six trial glasses near their measured densities. So fast a quench leaves more disorder than a real glass has, and the composition may really crystallise or unmix. VASP then calculated the cells in r²SCAN+rVV10 at one k-point, without spin. A learned potential proposes how the ions follow a strain or a field, and directions in which it slides are pinned. That can leave one cell's modulus a fifth too high. The moduli are Voigt's averages, an upper bound. Neighbours are counted within 0.4 Å of the sum of their covalent radii but not across four-membered rings, and their means are over the atoms. The mean bond length averages each kind of bond's median. The formation energy is from the elements' crystals and molecules, with no correction. The electrons' responses are plain r²SCAN's. The spectrum is of independent electrons on a finer mesh, with the empty bands raised by HSE06's shift. Tauc's line is fitted where α is 100,000 to 400,000 per cm. The index is at 1550 nm, from that spectrum alone. The index leaves out the defects' absorption, below the Tauc gap or under 0.25 eV in r²SCAN. A nearly gapless cell's index can be a fifth from the others'.", "check_against_measurements": {"summary": "Against measurements on chalcogenide films and glasses, this method's mean error, and its root-mean-square error in a change, were: density 3% low and 4% (32 cases, and 1 with no value); Young's modulus 14% low and 20% (32 cases); index 7% high and 11% (18 cases); dielectric constant κ 4% high and 24% (8 cases, and 2 with no value); Tauc gap 22% low and 29% (27 cases). Over amorphous materials of all sorts, they were 1% high and 2% for 50 bond lengths, and 1% high and 13% for 53 coordination numbers. Between like materials the Tauc gap did no better than predicting no change. There were too few cases to judge dielectric constant κ. No formation energy or thermal conductivity was compared.", "properties": {"density": {"bar": "met", "least_change_taken_as_resolved": "10%"}, "Young's modulus": {"bar": "missed, with an error in a change of 20%, against a bar of 13% and 44% for predicting no change", "least_change_taken_as_resolved": "22%"}, "refractive index": {"bar": "missed, with an error in a change of 11%, against a bar of 3.5% and 22% for predicting no change", "least_change_taken_as_resolved": "13%"}, "mean bond length": {"bar": "missed, with an error in a change of 2.7% among films, against a bar of 2% and 22% for predicting no change", "least_change_taken_as_resolved": "4%"}, "mean coordination number": {"bar": "missed, with an error in a change of 13% (15% among films), against a bar of 10% and 69% for predicting no change", "least_change_taken_as_resolved": "17%"}}, "failed": {"Tauc gap, between like materials": "an error in a change of 29%, against a bar of 9% and 24% for predicting no change"}}, "atoms_in_the_cell": {"Sb": 46, "Se": 54}, "density_g_per_cm3": 5.329, "youngs_modulus_gpa": 16.839, "mean_coordination": 2.6, "mean_bond_length_angstrom": 2.671, "formation_energy_ev_per_atom": -0.163, "bulk_modulus_gpa": 16.631, "shear_modulus_gpa": 6.324, "failures": [], "structure_from_the_learned_potential": {"cubic_cell_side_angstrom": 14.368, "positions_angstrom": {"Sb": [[12.006, 5.675, 8.992], [10.146, 13.754, 1.154], [11.316, 8.607, 11.536], [6.608, 6.513, 14.006], [10.496, 4.555, 12.366], [13.38, 10.862, 1.061], [3.799, 4.757, 11.191], [5.32, 14.134, 0.495], [13.057, 6.121, 14.002], [12.701, 0.343, 12.379], [3.293, 5.289, 7.348], [3.116, 10.672, 0.74], [8.719, 0.098, 6.007], [2.731, 4.279, 0.66], [9.377, 4.891, 2.121], [1.732, 0.933, 13.748], [3.15, 13.997, 4.19], [4.345, 11.435, 10.768], [12.806, 2.542, 1.411], [12.051, 3.126, 10.319], [11.048, 3.228, 5.7], [6.017, 9.206, 8.234], [4.689, 6.145, 3.535], [13.859, 0.012, 3.831], [2.936, 10.06, 8.679], [11.611, 12.3, 9.603], [6.528, 10.331, 13.332], [0.04, 12.64, 8.685], [7.745, 2.272, 13.908], [5.885, 1.501, 10.568], [7.397, 6.972, 5.002], [1.48, 10.357, 4.306], [13.767, 8.912, 7.724], [1.07, 4.27, 10.317], [7.522, 14.219, 12.294], [7.125, 4.392, 6.252], [9.377, 2.503, 9.405], [13.757, 6.615, 4.77], [9.542, 9.809, 1.599], [5.106, 13.533, 7.513], [0.965, 7.502, 1.205], [1.307, 2.851, 6.084], [8.599, 8.371, 7.206], [5.874, 12.966, 4.207], [8.521, 10.532, 5.308], [6.097, 7.482, 10.56]], "Se": [[11.403, 9.714, 9.118], [6.227, 8.7, 1.005], [9.941, 6.67, 10.384], [3.939, 1.141, 6.154], [2.823, 12.047, 7.048], [8.968, 11.391, 13.976], [14.054, 0.775, 6.275], [3.232, 13.222, 13.403], [10.044, 4.959, 7.352], [10.338, 2.417, 14.061], [2.149, 5.165, 3.041], [5.043, 4.187, 8.951], [2.835, 6.626, 13.941], [0.806, 10.703, 10.195], [8.635, 3.014, 4.609], [4.28, 8.855, 11.776], [12.373, 12.132, 12.095], [1.982, 6.529, 9.273], [3.981, 14.255, 9.744], [5.938, 4.811, 1.529], [13.57, 11.264, 6.595], [11.384, 0.914, 3.24], [1.359, 7.964, 5.84], [4.987, 3.895, 4.795], [1.619, 12.216, 2.125], [6.649, 11.479, 9.607], [12.015, 4.847, 2.47], [0.74, 0.731, 11.366], [13.823, 4.712, 6.606], [13.861, 14.149, 0.305], [7.984, 8.782, 11.858], [3.119, 8.971, 2.771], [4.681, 7.262, 6.491], [11.716, 8.868, 0.486], [10.717, 11.849, 2.847], [9.713, 6.865, 3.779], [9.593, 0.266, 10.789], [10.773, 1.108, 7.369], [0.251, 3.933, 13.908], [7.988, 3.91, 11.654], [9.203, 6.558, 0.05], [9.052, 12.164, 7.224], [7.989, 0.487, 1.936], [1.649, 2.402, 8.618], [0.803, 9.573, 13.892], [4.127, 1.214, 2.28], [0.551, 2.229, 2.974], [13.624, 9.491, 3.247], [13.55, 7.228, 11.58], [11.965, 7.948, 6.089], [4.403, 2.462, 12.519], [5.887, 10.598, 5.216], [7.082, 1.17, 7.701], [5.604, 11.905, 1.807]]}}, "structure_relaxed_by_dft": {"cubic_cell_side_angstrom": 14.54, "positions_angstrom": {"Sb": [[12.146, 5.681, 9.137], [9.986, 13.576, 0.629], [11.418, 8.542, 11.742], [6.765, 6.537, 14.187], [10.561, 4.572, 12.55], [13.486, 10.975, 1.146], [3.83, 4.853, 11.298], [5.254, 14.335, 0.412], [13.268, 6.085, 14.213], [12.8, 0.206, 12.639], [3.449, 5.529, 7.434], [3.027, 10.728, 0.754], [8.88, 0.038, 6.198], [2.721, 4.33, 0.64], [9.534, 5.037, 2.254], [1.673, 0.941, 13.832], [3.23, 14.069, 4.186], [4.309, 11.66, 10.808], [12.8, 2.505, 1.611], [12.137, 3.132, 10.493], [11.221, 3.271, 5.793], [6.137, 9.51, 8.372], [4.775, 6.177, 3.494], [13.931, 0.086, 4.036], [2.991, 10.268, 8.617], [11.822, 12.304, 9.898], [6.433, 10.313, 13.349], [0.025, 12.774, 8.847], [7.79, 2.288, 14.066], [5.916, 1.549, 10.603], [7.452, 7.122, 5.059], [1.469, 10.538, 4.306], [14.034, 9.007, 7.816], [1.133, 4.453, 10.273], [7.582, 14.455, 12.334], [7.286, 4.522, 6.326], [9.472, 2.536, 9.512], [13.951, 6.669, 4.898], [9.637, 9.845, 1.571], [5.189, 13.689, 7.537], [0.886, 7.515, 1.231], [1.304, 2.912, 6.14], [8.657, 8.536, 7.288], [6.024, 13.166, 3.995], [8.795, 10.742, 5.434], [6.077, 7.63, 10.596]], "Se": [[11.608, 9.744, 9.396], [6.207, 8.754, 0.922], [10.053, 6.71, 10.439], [4.128, 1.088, 6.086], [2.795, 12.355, 7.119], [9.086, 11.317, 13.97], [14.273, 0.847, 6.484], [3.177, 13.385, 13.528], [10.191, 5.005, 7.471], [10.39, 2.477, 14.279], [2.258, 5.134, 3.075], [5.22, 4.464, 9.092], [2.775, 6.694, 14.135], [0.911, 10.826, 10.277], [8.809, 3.108, 4.698], [4.301, 9.062, 11.899], [12.626, 12.151, 12.384], [2.155, 6.755, 9.399], [4.054, 14.432, 9.765], [6.117, 4.86, 1.614], [13.683, 11.366, 6.784], [11.506, 0.972, 3.433], [1.373, 8.087, 5.873], [5.129, 4.008, 4.901], [1.553, 12.341, 2.117], [6.775, 11.616, 10.034], [12.16, 4.914, 2.6], [0.592, 0.7, 11.485], [14.109, 4.809, 6.805], [14.031, 14.376, 0.371], [7.996, 8.71, 12.034], [3.17, 9.148, 2.848], [4.844, 7.521, 6.596], [11.861, 8.908, 0.609], [10.755, 12.046, 2.617], [9.85, 7.005, 3.937], [9.684, 0.27, 10.882], [10.904, 1.164, 7.518], [0.266, 3.923, 14.126], [8.08, 4.008, 11.847], [9.337, 6.714, 0.135], [9.241, 12.322, 7.45], [8.104, 0.355, 1.724], [2.01, 2.634, 8.656], [0.717, 9.593, 14.145], [4.032, 1.161, 2.258], [0.487, 2.236, 3.066], [13.736, 9.667, 3.366], [13.655, 7.17, 11.735], [12.167, 8.001, 6.261], [4.412, 2.504, 12.527], [6.174, 10.849, 5.135], [7.216, 1.122, 7.821], [5.609, 12.071, 1.65]]}}, "run_times": ["melt and quench on a learned NEP in LAMMPS, and an anneal on PET-MAD-S 1.6, 6 runs (100 atoms): 689 to 873 s each on 4 vCPUs (Intel Xeon).", "r²SCAN+rVV10 relaxation in VASP, 6 runs (100 atoms): 651 to 1,660 s each on 16 vCPUs (AMD EPYC, Intel Xeon).", "r²SCAN response to a field in VASP, 4 runs (100 atoms): 1,542 to 2,703 s each on 16 vCPUs (AMD EPYC).", "r²SCAN+rVV10 force constants in VASP, 4 runs (100 atoms): 620 to 738 s each on 16 vCPUs (AMD EPYC, Intel Xeon).", "r²SCAN+rVV10 elastic constants in VASP, 6 runs (100 atoms): 554 to 1,279 s each on 16 vCPUs (AMD EPYC).", "HSE06 levels in VASP, 4 runs (100 atoms): 169 to 247 s each on 16 vCPUs (AMD EPYC, Intel Xeon).", "r²SCAN optical spectrum in VASP, 4 runs (100 atoms): 412 to 584 s each on 16 vCPUs (AMD EPYC, Intel Xeon)."]}